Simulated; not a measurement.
{"formula": "(H3O)2H2P2O6", "space_group": "Pccn", "property": "effective masses", "method": {"name": "r²SCAN+rVV10 without spin–orbit coupling or phonons, as the bare bands' conductivity masses, averaged over each edge's carriers at 300 K", "program": "The DFT code and BoltzTraP2 26.3.1"}, "notes": ["A carrier's mass is the harmonic mean over directions.", "The distance to the next band is the least at one k-point, among the states within 0.1 eV of the edge.", "Values are capped at 50 mₑ. A heavier mass is only rough, and the interpolation's noise can make it far too light.", "Coordinates of k are in the reciprocal axes of the conventional cell.", "The remaining notes are on the crystal's structure and ground state.", "In a crystal of molecules, the gap in r²SCAN+rVV10 was typically 35 to 45% narrower than by G₀W₀ in our tests."], "caution": "Some of these results are doubtful; see the notes after them.", "structure": {"cell": {"a": 6.407, "b": 11.337, "c": 9.377}, "sites": [["H", "8e", 0.0058, 0.2229, 0.0748], ["H", "8e", 0.1297, 0.0975, 0.4203], ["H", "8e", 0.147, 0.0523, 0.8562], ["H", "8e", 0.146, 0.531, 0.8362], ["P", "8e", 0.0808, 0.7387, 0.7046], ["O", "8e", -0.0042, 0.7095, 0.0671], ["O", "8e", -0.0045, 0.6825, 0.3288], ["O", "8e", 0.036, 0.6085, 0.7264], ["O", "8e", 0.2207, 0.0239, 0.4061]], "relaxed_in": "r²SCAN+rVV10", "starting_structure": "a measured one from the Crystallography Open Database"}, "values": {"electron_mass_mₑ": 1.2, "electron_masses_by_direction_mₑ": {"along b": 0.9, "along c": 1.1, "along a": 2.3}, "electron_density_of_states_mass_mₑ": 1.3, "effective_density_of_conduction_states_at_300_K_per_cm3": 3.7e+19, "conduction_bottom_at": "Γ", "distance_to_the_next_conduction_band_eV": 0.13, "hole_mass_mₑ": 3.4, "hole_masses_by_direction_mₑ": {"along a": 1.4, "along c": 5.7, "along b": "over 50"}, "hole_density_of_states_mass_mₑ": 7.4, "effective_density_of_valence_states_at_300_K_per_cm3": 5e+20, "valence_top_at": "zone-boundary point k = (0.5, 0.5, 0)", "distance_to_the_next_valence_band_eV": 0.0}, "ground_state": {"method": "r²SCAN+rVV10", "program": "dft", "energy_above_hull_meV_per_atom": 39, "magnetic_order": "none"}, "notes_on_the_results": {"notes": ["Holes, whose edge lies at the zone-boundary point k = (0.5, 0.5, 0): 1.41 mₑ along a, 5.73 along c and 610 along b, with a harmonic mean of 3.39. Their density-of-states mass, with all bands and valleys, is 7.36 mₑ. Two bands meet at the edge, to within 5 meV.", "The remaining notes are on the crystal's structure and ground state.", "Its volume ends 6% smaller than in the measured structure from which it began. The calculation leaves out thermal and zero-point expansion."], "on_the_method": {"known_error": "We have no test on crystals of molecules or on bands as narrow as its holes', whose masses depend strongly on the functional, and whose real carriers often hop as small polarons."}}, "run_times": {"this_property": ["r²SCAN+rVV10 single point with band energies, 7 runs (72 atoms, 18 k-points): from 11 s (bands at 24 k-points) to 1.8 min (bands at 320 k-points) on 16 vCPUs, summing to 6.2 min.", "BoltzTraP2, band interpolation and Boltzmann transport (72 atoms, 8 bands, 406 irreducible k-points): 7 s on 4 vCPUs (Intel Xeon).", "Together these used 1.7 vCPU-hours."]}}